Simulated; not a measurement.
{"formula": "Y3Sc", "space_group": "P-6m2", "property": "relaxed structure and formation energy", "method": {"name": "r²SCAN", "program": "dft", "known_error": "On alloys and other crystals with few anions or none in our tests, it missed measured formation enthalpies by 0.05 eV per atom and volumes by 1.5% on average. Its competing phases and elements may have used any of our builds. Put on one zero, their energies agreed within 0.13 meV per atom in nine of ten, but about one magnetic run in fifty ended in another state."}, "notes": ["A learned potential took the relaxation's first steps, and DFT finished it. No distortion of lower symmetry was looked for, except any that an order of spins or orbitals brings, so the crystal may be unstable against one.", "The hull is built from a list of measured and predicted phases of these elements, in the same method. Most of those were relaxed by a learned potential and then loosely by DFT, which in a few left the potential's cell as it was.", "In our tests the cohesive energies of 22 transition metals missed by 0.4 eV per atom on average, and a compound carries its elements' errors in proportion.", "The states at the Fermi level are averaged over about 0.1 eV.", "A label such as Y1 counts that element's sites, in the structure's order.", "The formation energy is relative to hcp Y (ferromagnetic in r²SCAN, unlike the real metal; the moments lower that metal by about 40 meV per Y atom) and hcp Sc (ferromagnetic in r²SCAN, unlike the real metal; the moments lower that metal by about 40 meV per Sc atom).", "r²SCAN can give a metal moments that are too large, or that the real one lacks, and can choose the wrong order."], "caution": "Some of these results are doubtful; see the notes after them.", "values": {"formation_energy_eV_per_atom": 0.04, "energy_above_hull_meV_per_atom": 40, "cohesive_energy_eV_per_atom": 4.06, "band_gap_eV": 0.0, "states_at_fermi_level_per_eV_per_atom": 0.79, "unenhanced_sommerfeld_coefficient_mJ_per_K2_per_mol_of_atoms": 1.87, "density_g_per_cm3": 4.1, "volume_Å3_per_atom": 31.53, "magnetic_order": "ferromagnetic", "kind_of_order_is_decided_in_this_method": false, "net_moment_μB_per_formula_unit": 2.71, "dimensions_of_bonding": 3, "is_polar": false, "nearest_neighbours_Å": {"Y–Sc": 3.44, "Y–Y": 3.56}, "neighbours": {"Y1": "12 Y (6 at 3.56 and 6 at 3.62 Å) [anticuboctahedron]", "Y2": "3 Sc at 3.44 Å and 9 Y (6 at 3.56 and 3 at 3.62 Å) [anticuboctahedron]", "Sc": "6 Y at 3.44 Å and 6 Sc at 3.56 Å [anticuboctahedron]"}, "lowest_mixture_of_other_formulas": [{"formula": "Y", "share_of_atoms": 0.75}, {"formula": "Sc", "share_of_atoms": 0.25}], "energy_above_that_mixture_meV_per_atom": 40}, "structure": {"cell": {"a": 3.564, "c": 11.467}, "sites": [["Y", "1a", 0, 0, 0], ["Y", "2h", "1/3", "2/3", 0.2598], ["Sc", "1b", 0, 0, 0.5]], "relaxed_in": "r²SCAN", "before_relaxation": {"source": "a calculated one from the Alexandria database", "space_group": "P-6m2", "cell": {"a": 3.572, "c": 11.063}, "sites": [["Y", "1a", 0, 0, 0], ["Y", "2h", "1/3", "2/3", 0.2603], ["Sc", "1b", 0, 0, 0.5]]}}, "notes_on_the_results": {"notes": ["Another structure of this formula, one built by analogy with a form of Ho₃Sc, in space group P6_3/mmc, lies 18 meV per atom below the crystal. That structure has a formation energy of 0.023 eV per atom and 31.4 Å³ per atom, and is listed with 8 atoms in its primitive cell. On its own mesh of k-points, that structure's gap is zero in r²SCAN.", "The magnetic order is undecided, since the lowest states are too close to rank with confidence."]}, "run_times": {"relaxation_and_ground_state": ["The learned potential PET-MAD, first guess at the structure, which DFT may not use (4 atoms): 12 s on 4 vCPUs (Intel Xeon).", "r²SCAN single point, 14 runs: from 5 s (4 atoms, 300 k-points, light settings) to 91 s (8 atoms, 150 k-points, spin-polarised, light settings) on 4 vCPUs, summing to 6.1 min.", "r²SCAN single point (8 atoms, 1,083 k-points, spin-polarised): 53 s on 16 vCPUs (Intel Xeon).", "r²SCAN relaxation (4 atoms, 484 k-points, spin-polarised, 4 steps): 35 s on 4 vCPUs (Intel Xeon).", "r²SCAN relaxation, 4 runs (spin-polarised, 4 steps): from 20 s (4 atoms, 484 k-points) to 83 s (8 atoms, 1,083 k-points) on 16 vCPUs (Intel Xeon), summing to 3.3 min.", "r²SCAN single point with band energies (4 atoms, 2,166 k-points, bands at 148 k-points, spin-polarised): 18 s on 16 vCPUs (Intel Xeon).", "Together these used 99 vCPU-minutes."]}}